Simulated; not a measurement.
{"formula": "Cr2O5", "space_group": "Cmcm", "property": "band gap", "method": {"name": "HSE06, without phonons or spin–orbit coupling", "program": "dft", "known_error": "In our tests on 44 magnetic insulators of 3d metals, HSE06 missed the measured gap, mostly an edge of absorption, by 0.7 eV on average, and was usually too wide."}, "notes": ["HSE06's band edges were sought on its k-mesh, at points where the ground state's bands lie at or near their edges, and where its own levels pointed to a narrower gap. So a place that symmetry doesn't fix is usually taken from those bands, and is only rough.", "Excitations within a partly filled d shell can absorb light far below this gap.", "Coordinates of k are in the reciprocal axes of the conventional cell.", "The remaining notes are on the crystal's structure and ground state.", "r²SCAN+U+rVV10 can choose the wrong magnetic order, or give one to a crystal that really has none."], "caution": "The crystal's structure or ground state is in some doubt; see the notes after the results.", "structure": {"cell": {"a": 3.578, "b": 9.992, "c": 10.812}, "sites": [["Cr", "8f", 0, 0.2014, 0.1006], ["O", "4c", 0, 0.2732, 0.25], ["O", "8f", 0, 0.048, 0.1157], ["O", "8f", 0, 0.2506, 0.5692]], "relaxed_in": "r²SCAN+U+rVV10 (U = 1 eV on Cr)", "starting_structure": "a calculated one from the Alexandria database"}, "values": {"band_gap_eV": 3.05, "gap_type": "indirect", "valence_top_at": "zone-boundary point k = (0, 0, 0.5)", "conduction_bottom_at": "near k = (0.41, 0.89, 0.44)", "least_direct_gap_eV": 3.18, "least_direct_gap_at": "near k = (0.32, 0, 0)", "sizes_of_the_largest_moments_within_atomic_spheres_μB": {"Cr": 0.78, "O": 0.15}}, "ground_state": {"method": "r²SCAN+U+rVV10", "program": "dft", "energy_above_hull_meV_per_atom": 142, "band_gap_eV": 1.58, "magnetic_order": "antiferromagnetic"}, "notes_on_the_results": {"notes": ["The remaining notes are on the crystal's structure and ground state.", "The crystal's relaxation moved far from the starting structure.", "Another structure of this formula, one from the Materials Project in space group Pmmn, lies 30 meV per atom below the crystal."]}, "run_times": {"this_property": ["HSE06 single point with band energies (14 atoms, 54 k-points, bands at 8 k-points, spin-polarised): 68 s on 16 vCPUs (Intel Xeon)."]}}